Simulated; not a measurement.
{"formula": "ZrCu8In3", "space_group": "P3m1", "property": "optical response and colour of a metal", "method": {"name": "r²SCAN", "program": "dft", "known_error": "In our tests on 21 metals, its reflectance near 633 nm missed the measured one by 4 percentage points in the median, but by 19 to 28 in copper, TiN and AuAl₂, and in an earlier test by 38 in VN."}, "notes": ["The spectrum is that of independent particles, without local fields or spin–orbit coupling. The free electrons' damping isn't calculated, but taken as 0.1 eV. The transitions between bands are smeared by 0.1 eV, and their lifetimes, which would smooth peaks and dips, are left out.", "A reflectance is a flat surface's at normal incidence, and the colour is that of its mirror reflection in daylight. They and ε are means over polarisations. The film is free-standing and has that mean ε, and the sunlight is AM1.5G. The sphere is far smaller than the wavelength, and a value for a range is a mean over photon energy.", "r²SCAN puts the filled d bands of Cu too high, so any transitions from them begin too low, in a true metal by some tenths of an eV.", "The lowest plasmon is taken as the first energy at which ε₁ rises through zero with an ε₂ under 2, or under 5 if that zero is sharp. The strongest peak of energy loss can lie far higher. Over 8 eV ε₁ often grazes zero, so the plasmon can be many eV wide, and another zero could have counted. Its energy hasn't been tested against measurement."], "values": {"unscreened_plasma_energy_of_free_electrons_eV": 3.43, "least_unscreened_plasma_energy_over_polarisations_eV": 3.11, "polarisation_of_plasmon_and_onset": "along c", "lowest_plasmon_eV": 13.47, "interband_onset_eV": null, "reflectance_percent": {"450 nm": 60, "550 nm": 68, "633 nm": 72, "650 nm": 72}, "permittivity_at_633_nm": {"ε1": -16, "ε2": 23}, "interband_ε2": {"0.5 eV": 76, "0.75 eV": 77, "1 eV": 92, "1.25 eV": 64, "1.5 eV": 40, "2 eV": 21, "3 eV": 11, "5 eV": 7.0}, "plasmonic_quality_−ε1/ε2_at_633_nm": 0.72, "colour_CIELAB": {"L*": 86, "a*": 0, "b*": 8, "C*": 8}, "sunlight_absorbed_by_an_opaque_piece_percent": 30, "daylight_through_a_10_nm_film_percent": 22, "width_of_hyperbolic_range_eV": 0.0, "absorption_of_a_small_sphere_in_water_um2_per_um3": {"400 to 700 nm": 16, "700 to 1350 nm": 2.6}, "mean_interband_ε2_from_800_to_2500_nm": 71}, "structure": {"cell": {"a": 4.975, "c": 8.198}, "sites": [["Zr", "1a", 0, 0, 0], ["Cu", "1b", "1/3", "2/3", 0.0712], ["Cu", "1b", "1/3", "2/3", 0.5656], ["Cu", "3d", 0.1642, 0.8358, 0.3184], ["Cu", "3d", 0.5007, 0.4993, 0.8185], ["In", "1a", 0, 0, 0.6324], ["In", "1c", "2/3", "1/3", 0.13], ["In", "1c", "2/3", "1/3", 0.5061]], "relaxed_in": "r²SCAN", "starting_structure": "a calculated one from the Alexandria database"}, "ground_state": {"method": "r²SCAN", "program": "dft", "energy_above_hull_meV_per_atom": 21, "magnetic_order": "none"}, "notes_on_the_results": {"notes": ["The free electrons' plasma energy is 3.43 eV (3.1 across c and 4.0 along c). The plasmon is given for light polarised along c, where the crystal conducts best. That polarisation's ε₁ first rises through zero at 0.63 eV, but with an ε₂ of 78 that is too damped to count as a plasmon. The lowest zero that is sharp, or has little loss, is the plasmon at 13.47 eV.", "Up to 8 eV, the mean ε₂ of the transitions between bands has a local peak of 96 at 0.9 eV. For light polarised along c, the ε₂ of the transitions between bands is already over 1 at 0.3 eV, the lowest energy that is looked at, so no onset is given. A clear window, in which it stays under 1 just above the plasmon, is looked for only where the plasmon lies under 5 eV.", "The absorption of a small sphere of it in water has no strong, clear peak between 0.5 and 5 eV, but rises to 73 μm² per μm³ by 5 eV. The sphere's plasmon needs ε₁ near −3.5 and a small ε₂.", "From 0.33 eV to 0.63 eV, ε₁ is negative for one polarisation and positive for another, and that is the widest of several such stretches. But to count as hyperbolic it has to be larger in size than ε₂ in both, and no such range is 0.05 eV wide. Within that stretch it comes nearest at 0.48 eV, where ε is 22 + 73i across c and −31 + 123i along c.", "The remaining notes are on the crystal's structure and ground state.", "The crystal lies 21 meV per atom above another structure of this formula, one from Alexandria in space group R3m."]}, "run_times": {"this_property": ["r²SCAN single point with independent-particle optics (12 atoms, 450 k-points, 162 bands, k·p interpolation between the k-points): 2.9 min on 4 vCPUs (Intel Xeon)."]}}